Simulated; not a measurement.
{"material": "amorphous La₀.₆Ta₀.₄O₁.₃₈N₀.₃₅ on GaN", "family": "amorphous insulators on GaN and silicon carbide", "design": {"channel": "GaN", "host": "La", "guest": "Ta", "share": 0.4, "nitrogen": 0.2}, "what": "one periodic stack of amorphous La₀.₆Ta₀.₄O₁.₃₈N₀.₃₅ and GaN(0001), with two interfaces", "formula": "Ga120La22Ta15H18N135O57", "method": "Quenched from the melt with the learned potential PET-MAD, and partly relaxed in r²SCAN with the channel's inner planes held. The barriers use this stack's line-up, HSE06 edges for the channel, and dielectric-dependent PBE0 edges for the vibrating glass. The channel is two mirrored halves, whose backs are capped with hydrogen and face each other across a gap.", "check_against_measurements": {"summary": "Barriers for holes were compared with 18 photoemission values from three groups, mostly of simple oxides on GaN. A change of insulator within one group's values was 0.63 eV off, against 1.03 eV for predicting no change, but among the metal oxides alone it was hardly better than predicting no change. Barriers for electrons failed the same check (1.6 eV off, no better than no change), and oxynitrides, the interface's own dipole and the other properties are unchecked.", "properties": {"barrier for holes": {"bar": "missed, with an error in a change of 0.63 eV, where 0.5 was allowed and predicting no change gives 1.03", "least_change_taken_as_resolved": "0.65 eV"}}, "failed": {"barrier for electrons": "an error in a change of 1.63 eV, against a bar of 0.50 and 1.60 for predicting no change"}}, "known_limit": "Against 12 measured cases on GaN and SiC, ten of this method's conduction edges were within about 0.8 eV, as often high as low. MgO's was about 3 eV too low, and that of an oxide of Al and Ti 1.5 eV too high. So a change in the barrier for electrons between insulators was no better than predicting none.", "caveats": ["By our own rule, a cell is partly crystallised if its cations' strongest Bragg peak is over half a perfect crystal's. Glassy ones have 0.15 to 0.4 of it, and some lie between.", "The hybrid's gaps of these glasses can miss those of real films by about 2 eV either way. Silica's is 9.9 eV against a measured 8.9 (Afanas'ev and Stesmans, 2000), and MgO's barriers on GaN are 2.3 eV for holes and 0.1 for electrons, against a measured 1.2 and 2.8 (Supardan and colleagues, 2019)."], "against_photoemission": "This very pair wasn't compared. In the check's La₂O₃ on GaN, the barrier for holes is 0.97 eV below one group's measured value. Nitrogen moves the valence edge, and this design may miss by another amount.", "quench_ps": 13.8, "partly_crystallised": false, "strongest_bragg_peak_of_the_cations": 0.399, "barriers_ev": {"electrons": 1.891, "holes": -0.545}, "r2scan_gap_at_one_k_point_ev": 1.379, "largest_force_left_ev_angstrom": 0.096, "structure_from_learned_potential": {"lattice_angstrom": [[9.567, 5.524, 0.0], [-9.567, 5.524, 0.0], [0.0, 0.0, 46.845]], "sites_fractional": [["Ga", 0.9967, 0.5024, 0.5924], ["Ga", 0.1649, 0.838, 0.599], ["Ga", 0.9824, 0.9816, 0.5977], ["Ga", 0.1636, 0.327, 0.5976], ["Ga", 0.3261, 0.6596, 0.5993], ["Ga", 0.3328, 0.161, 0.5999], ["Ga", 0.4918, 0.5018, 0.6], ["Ga", 0.6686, 0.8313, 0.5901], ["Ga", 0.4939, 0.9954, 0.5994], ["Ga", 0.6647, 0.3386, 0.6032], ["Ga", 0.8366, 0.6886, 0.5989], ["Ga", 0.8208, 0.16, 0.6017], ["N", 0.1655, 0.6686, 0.5851], ["N", 0.3322, 0.9973, 0.5842], ["N", 0.1564, 0.1549, 0.5866], ["N", 0.3249, 0.4957, 0.5842], ["N", 0.4958, 0.8261, 0.5855], ["N", 0.498, 0.3367, 0.587], ["N", 0.6616, 0.6605, 0.5839], ["N", 0.8304, 0.0042, 0.5834], ["N", 0.6614, 0.169, 0.5868], ["N", 0.8311, 0.51, 0.5878], ["N", 0.0032, 0.8333, 0.5821], ["N", 0.9929, 0.3299, 0.5876], ["Ga", 0.1681, 0.669, 0.5428], ["Ga", 0.3331, 0.0, 0.5433], ["Ga", 0.1661, 0.1642, 0.544], ["Ga", 0.333, 0.4999, 0.5431], ["Ga", 0.4976, 0.8329, 0.5428], ["Ga", 0.4999, 0.3336, 0.5447], ["Ga", 0.6658, 0.6634, 0.5421], ["Ga", 0.8353, 0.0028, 0.5419], ["Ga", 0.6658, 0.1673, 0.5447], ["Ga", 0.8305, 0.5007, 0.5437], ["Ga", 0.001, 0.8333, 0.5419], ["Ga", 0.999, 0.3311, 0.5434], ["N", 0.0, 0.5, 0.5298], ["N", 0.1667, 0.8333, 0.5298], ["N", 0.0, 0.0, 0.5298], ["N", 0.1667, 0.3333, 0.5298], ["N", 0.3333, 0.6667, 0.5298], ["N", 0.3333, 0.1667, 0.5298], ["N", 0.5, 0.5, 0.5298], ["N", 0.6667, 0.8333, 0.5298], ["N", 0.5, 0.0, 0.5298], ["N", 0.6667, 0.3333, 0.5298], ["N", 0.8333, 0.6667, 0.5298], ["N", 0.8333, 0.1667, 0.5298], ["Ga", 0.0, 0.5, 0.4881], ["Ga", 0.1667, 0.8333, 0.4881], ["Ga", 0.0, 0.0, 0.4881], ["Ga", 0.1667, 0.3333, 0.4881], ["Ga", 0.3333, 0.6667, 0.4881], ["Ga", 0.3333, 0.1667, 0.4881], ["Ga", 0.5, 0.5, 0.4881], ["Ga", 0.6667, 0.8333, 0.4881], ["Ga", 0.5, 0.0, 0.4881], ["Ga", 0.6667, 0.3333, 0.4881], ["Ga", 0.8333, 0.6667, 0.4881], ["Ga", 0.8333, 0.1667, 0.4881], ["N", 0.1667, 0.6667, 0.4744], ["N", 0.3333, 1.0, 0.4744], ["N", 0.1667, 0.1667, 0.4744], ["N", 0.3333, 0.5, 0.4744], ["N", 0.5, 0.8333, 0.4744], ["N", 0.5, 0.3333, 0.4744], ["N", 0.6667, 0.6667, 0.4744], ["N", 0.8333, 1.0, 0.4744], ["N", 0.6667, 0.1667, 0.4744], ["N", 0.8333, 0.5, 0.4744], ["N", 0.0, 0.8333, 0.4744], ["N", 1.0, 0.3333, 0.4744], ["Ga", 0.1667, 0.6667, 0.4326], ["Ga", 0.3333, 1.0, 0.4326], ["Ga", 0.1667, 0.1667, 0.4326], ["Ga", 0.3333, 0.5, 0.4326], ["Ga", 0.5, 0.8333, 0.4326], ["Ga", 0.5, 0.3333, 0.4326], ["Ga", 0.6667, 0.6667, 0.4326], ["Ga", 0.8333, 1.0, 0.4326], ["Ga", 0.6667, 0.1667, 0.4326], ["Ga", 0.8333, 0.5, 0.4326], ["Ga", 0.0, 0.8333, 0.4326], ["Ga", 1.0, 0.3333, 0.4326], ["N", 0.0, 0.5, 0.419], ["N", 0.1667, 0.8333, 0.419], ["N", 0.0, 0.0, 0.419], ["N", 0.1667, 0.3333, 0.419], ["N", 0.3333, 0.6667, 0.419], ["N", 0.3333, 0.1667, 0.419], ["N", 0.5, 0.5, 0.419], ["N", 0.6667, 0.8333, 0.419], ["N", 0.5, 0.0, 0.419], ["N", 0.6667, 0.3333, 0.419], ["N", 0.8333, 0.6667, 0.419], ["N", 0.8333, 0.1667, 0.419], ["Ga", 0.0, 0.5, 0.3772], ["Ga", 0.1667, 0.8333, 0.3772], ["Ga", 0.0, 0.0, 0.3772], ["Ga", 0.1667, 0.3333, 0.3772], ["Ga", 0.3333, 0.6667, 0.3772], ["Ga", 0.3333, 0.1667, 0.3772], ["Ga", 0.5, 0.5, 0.3772], ["Ga", 0.6667, 0.8333, 0.3772], ["Ga", 0.5, 0.0, 0.3772], ["Ga", 0.6667, 0.3333, 0.3772], ["Ga", 0.8333, 0.6667, 0.3772], ["Ga", 0.8333, 0.1667, 0.3772], ["N", 0.1667, 0.6667, 0.3635], ["N", 0.3333, 1.0, 0.3635], ["N", 0.1667, 0.1667, 0.3635], ["N", 0.3333, 0.5, 0.3635], ["N", 0.5, 0.8333, 0.3635], ["N", 0.5, 0.3333, 0.3635], ["N", 0.6667, 0.6667, 0.3635], ["N", 0.8333, 1.0, 0.3635], ["N", 0.6667, 0.1667, 0.3635], ["N", 0.8333, 0.5, 0.3635], ["N", 0.0, 0.8333, 0.3635], ["N", 1.0, 0.3333, 0.3635], ["H", 0.3333, 1.0, 0.3417], ["H", 0.1667, 0.1667, 0.3417], ["H", 0.3333, 0.5, 0.3417], ["H", 0.5, 0.8333, 0.3417], ["H", 0.6667, 0.6667, 0.3417], ["H", 0.6667, 0.1667, 0.3417], ["H", 0.8333, 0.5, 0.3417], ["H", 0.0, 0.8333, 0.3417], ["H", 1.0, 0.3333, 0.3417], ["Ga", 0.0022, 0.5001, 0.0017], ["Ga", 0.168, 0.832, 0.0007], ["Ga", 0.0034, 0.0014, 0.9963], ["Ga", 0.1689, 0.3287, 0.9997], ["Ga", 0.3286, 0.6648, 0.0006], ["Ga", 0.3288, 0.1565, 0.0011], ["Ga", 0.4981, 0.4969, 0.0086], ["Ga", 0.6603, 0.8245, 0.9993], ["Ga", 0.5013, 0.9895, 0.9983], ["Ga", 0.6709, 0.3344, 0.9994], ["Ga", 0.8433, 0.669, 0.0004], ["Ga", 0.8373, 0.1735, 0.0004], ["N", 0.1656, 0.6663, 0.0154], ["N", 0.338, 0.9948, 0.0137], ["N", 0.1654, 0.1624, 0.0142], ["N", 0.332, 0.4986, 0.0141], ["N", 0.4993, 0.8264, 0.0144], ["N", 0.4997, 0.3288, 0.0126], ["N", 0.67, 0.6633, 0.0133], ["N", 0.8305, 0.9973, 0.0106], ["N", 0.6646, 0.1648, 0.0126], ["N", 0.8329, 0.4989, 0.0143], ["N", 0.0032, 0.8376, 0.0137], ["N", 0.0063, 0.3342, 0.0142], ["Ga", 0.1665, 0.6671, 0.0562], ["Ga", 0.3341, 0.9983, 0.0554], ["Ga", 0.1656, 0.1654, 0.0554], ["Ga", 0.3306, 0.4999, 0.0565], ["Ga", 0.5, 0.833, 0.0556], ["Ga", 0.5001, 0.3303, 0.0562], ["Ga", 0.6695, 0.6688, 0.0563], ["Ga", 0.8339, 0.9999, 0.0542], ["Ga", 0.6659, 0.1657, 0.055], ["Ga", 0.8334, 0.5, 0.0558], ["Ga", 0.0014, 0.8351, 0.0552], ["Ga", 0.001, 0.3335, 0.0558], ["N", 0.0, 0.5, 0.0691], ["N", 0.1667, 0.8333, 0.0691], ["N", 0.0, 0.0, 0.0691], ["N", 0.1667, 0.3333, 0.0691], ["N", 0.3333, 0.6667, 0.0691], ["N", 0.3333, 0.1667, 0.0691], ["N", 0.5, 0.5, 0.0691], ["N", 0.6667, 0.8333, 0.0691], ["N", 0.5, 0.0, 0.0691], ["N", 0.6667, 0.3333, 0.0691], ["N", 0.8333, 0.6667, 0.0691], ["N", 0.8333, 0.1667, 0.0691], ["Ga", 0.0, 0.5, 0.1109], ["Ga", 0.1667, 0.8333, 0.1109], ["Ga", 0.0, 0.0, 0.1109], ["Ga", 0.1667, 0.3333, 0.1109], ["Ga", 0.3333, 0.6667, 0.1109], ["Ga", 0.3333, 0.1667, 0.1109], ["Ga", 0.5, 0.5, 0.1109], ["Ga", 0.6667, 0.8333, 0.1109], ["Ga", 0.5, 0.0, 0.1109], ["Ga", 0.6667, 0.3333, 0.1109], ["Ga", 0.8333, 0.6667, 0.1109], ["Ga", 0.8333, 0.1667, 0.1109], ["N", 0.1667, 0.6667, 0.1245], ["N", 0.3333, 1.0, 0.1245], ["N", 0.1667, 0.1667, 0.1245], ["N", 0.3333, 0.5, 0.1245], ["N", 0.5, 0.8333, 0.1245], ["N", 0.5, 0.3333, 0.1245], ["N", 0.6667, 0.6667, 0.1245], ["N", 0.8333, 1.0, 0.1245], ["N", 0.6667, 0.1667, 0.1245], ["N", 0.8333, 0.5, 0.1245], ["N", 0.0, 0.8333, 0.1245], ["N", 1.0, 0.3333, 0.1245], ["Ga", 0.1667, 0.6667, 0.1663], ["Ga", 0.3333, 1.0, 0.1663], ["Ga", 0.1667, 0.1667, 0.1663], ["Ga", 0.3333, 0.5, 0.1663], ["Ga", 0.5, 0.8333, 0.1663], ["Ga", 0.5, 0.3333, 0.1663], ["Ga", 0.6667, 0.6667, 0.1663], ["Ga", 0.8333, 1.0, 0.1663], ["Ga", 0.6667, 0.1667, 0.1663], ["Ga", 0.8333, 0.5, 0.1663], ["Ga", 0.0, 0.8333, 0.1663], ["Ga", 1.0, 0.3333, 0.1663], ["N", 0.0, 0.5, 0.18], ["N", 0.1667, 0.8333, 0.18], ["N", 0.0, 0.0, 0.18], ["N", 0.1667, 0.3333, 0.18], ["N", 0.3333, 0.6667, 0.18], ["N", 0.3333, 0.1667, 0.18], ["N", 0.5, 0.5, 0.18], ["N", 0.6667, 0.8333, 0.18], ["N", 0.5, 0.0, 0.18], ["N", 0.6667, 0.3333, 0.18], ["N", 0.8333, 0.6667, 0.18], ["N", 0.8333, 0.1667, 0.18], ["Ga", 0.0, 0.5, 0.2218], ["Ga", 0.1667, 0.8333, 0.2218], ["Ga", 0.0, 0.0, 0.2218], ["Ga", 0.1667, 0.3333, 0.2218], ["Ga", 0.3333, 0.6667, 0.2218], ["Ga", 0.3333, 0.1667, 0.2218], ["Ga", 0.5, 0.5, 0.2218], ["Ga", 0.6667, 0.8333, 0.2218], ["Ga", 0.5, 0.0, 0.2218], ["Ga", 0.6667, 0.3333, 0.2218], ["Ga", 0.8333, 0.6667, 0.2218], ["Ga", 0.8333, 0.1667, 0.2218], ["N", 0.1667, 0.6667, 0.2354], ["N", 0.3333, 1.0, 0.2354], ["N", 0.1667, 0.1667, 0.2354], ["N", 0.3333, 0.5, 0.2354], ["N", 0.5, 0.8333, 0.2354], ["N", 0.5, 0.3333, 0.2354], ["N", 0.6667, 0.6667, 0.2354], ["N", 0.8333, 1.0, 0.2354], ["N", 0.6667, 0.1667, 0.2354], ["N", 0.8333, 0.5, 0.2354], ["N", 0.0, 0.8333, 0.2354], ["N", 1.0, 0.3333, 0.2354], ["H", 0.3333, 1.0, 0.2572], ["H", 0.1667, 0.1667, 0.2572], ["H", 0.3333, 0.5, 0.2572], ["H", 0.5, 0.8333, 0.2572], ["H", 0.6667, 0.6667, 0.2572], ["H", 0.6667, 0.1667, 0.2572], ["H", 0.8333, 0.5, 0.2572], ["H", 0.0, 0.8333, 0.2572], ["H", 1.0, 0.3333, 0.2572], ["La", 0.5453, 0.1437, 0.6688], ["O", 0.8687, 0.0776, 0.8895], ["O", 0.5156, 0.962, 0.9595], ["N", 0.0018, 0.8389, 0.8506], ["N", 0.2944, 0.8409, 0.7418], ["N", 0.8347, 0.7911, 0.9102], ["N", 0.8408, 0.3557, 0.7828], ["Ta", 0.284, 0.6775, 0.8223], ["Ta", 0.5561, 0.5684, 0.7122], ["La", 0.8059, 0.4964, 0.6877], ["La", 0.0466, 0.0722, 0.8707], ["N", 0.1054, 0.1169, 0.6841], ["O", 0.0505, 0.886, 0.7283], ["O", 0.1966, 0.2808, 0.7764], ["N", 0.3454, 0.1475, 0.6394], ["N", 0.4486, 0.3251, 0.804], ["O", 0.1969, 0.3263, 0.6368], ["O", 0.17, 0.2631, 0.9023], ["O", 0.3873, 0.8163, 0.8497], ["La", 0.5426, 0.8798, 0.7337], ["Ta", 0.9216, 0.4806, 0.8728], ["O", 0.7292, 0.1968, 0.9147], ["O", 0.4505, 0.0555, 0.8858], ["N", 0.4514, 0.6641, 0.6901], ["La", 0.8626, 0.8337, 0.7591], ["O", 0.0241, 0.6942, 0.6856], ["O", 0.4755, 0.9519, 0.6371], ["La", 0.6302, 0.8494, 0.6589], ["O", 0.0622, 0.728, 0.911], ["N", 0.9936, 0.5067, 0.9617], ["O", 0.4736, 0.6056, 0.9146], ["O", 0.8883, 0.4777, 0.7316], ["O", 0.6126, 0.4398, 0.7198], ["O", 0.855, 0.8376, 0.6263], ["O", 0.6359, 0.7103, 0.7402], ["O", 0.1496, 0.2145, 0.8307], ["O", 0.6498, 0.6867, 0.8088], ["Ta", 0.9922, 0.8441, 0.9338], ["Ta", 0.7973, 0.2768, 0.7436], ["La", 0.1856, 0.2955, 0.7273], ["O", 0.6207, 0.03, 0.818], ["O", 0.4201, 0.3119, 0.9246], ["Ta", 0.2459, 0.9739, 0.7322], ["O", 0.8655, 0.3145, 0.8558], ["La", 0.0701, 0.615, 0.7623], ["O", 0.5262, 0.9402, 0.6899], ["O", 0.1593, 0.0118, 0.911], ["O", 0.1489, 0.8103, 0.9606], ["O", 0.7503, 0.9492, 0.7777], ["La", 0.9941, 0.2741, 0.7976], ["Ta", 0.4686, 0.7547, 0.9345], ["O", 0.2669, 0.0303, 0.8234], ["Ta", 0.8477, 0.3631, 0.9365], ["La", 0.4925, 0.1298, 0.9309], ["O", 0.7977, 0.1097, 0.6393], ["La", 0.7269, 0.4599, 0.803], ["O", 0.3144, 0.1225, 0.9627], ["O", 0.6921, 0.3526, 0.6418], ["N", 0.4447, 0.763, 0.7946], ["O", 0.854, 0.6896, 0.9609], ["La", 0.9206, 0.1925, 0.6816], ["O", 0.019, 0.4554, 0.909], ["N", 0.0126, 0.0087, 0.9555], ["La", 0.2379, 0.867, 0.8757], ["O", 0.7556, 0.255, 0.6987], ["Ta", 0.1433, 0.6538, 0.9401], ["O", 0.1674, 0.5125, 0.7927], ["Ta", 0.2285, 0.2004, 0.9358], ["O", 0.7139, 0.6622, 0.6851], ["N", 0.3048, 0.6645, 0.961], ["O", 0.8543, 0.2197, 0.9618], ["O", 0.1303, 0.834, 0.6368], ["O", 0.6137, 0.1063, 0.751], ["La", 0.6599, 0.0608, 0.8691], ["O", 0.3047, 0.0997, 0.7636], ["O", 0.2933, 0.7081, 0.9087], ["O", 0.0467, 0.983, 0.7912], ["O", 0.2784, 0.6338, 0.6385], ["O", 0.7933, 0.4673, 0.907], ["Ta", 0.639, 0.8639, 0.8092], ["N", 0.9161, 0.6881, 0.7883], ["La", 0.7655, 0.7195, 0.8603], ["Ta", 0.3297, 0.5277, 0.6647], ["O", 0.3285, 0.5389, 0.8391], ["O", 0.1604, 0.4277, 0.6873], ["O", 0.8075, 0.5303, 0.85], ["O", 0.6225, 0.7746, 0.9598], ["O", 0.4811, 0.5634, 0.6361], ["La", 0.2542, 0.7973, 0.6703], ["O", 0.1055, 0.5885, 0.857], ["O", 0.5806, 0.8975, 0.9086], ["O", 0.3209, 0.0335, 0.6955], ["O", 0.7345, 0.9015, 0.8453], ["N", 0.9442, 0.2359, 0.7415], ["La", 0.2564, 0.4933, 0.8855], ["O", 0.3887, 0.4871, 0.7387], ["N", 0.1948, 0.7762, 0.8049], ["O", 0.6862, 0.3553, 0.9587], ["La", 0.9652, 0.8664, 0.6751], ["Ta", 0.0594, 0.8397, 0.8121], ["La", 0.8016, 0.0169, 0.934], ["O", 0.2057, 0.3167, 0.9617], ["La", 0.6555, 0.5561, 0.9327], ["O", 0.3864, 0.3857, 0.684], ["Ta", 0.2608, 0.2278, 0.6608], ["La", 0.4288, 0.0003, 0.7931], ["O", 0.8034, 0.9536, 0.6898], ["Ta", 0.2596, 0.182, 0.8027], ["La", 0.4154, 0.5163, 0.7883]]}, "structure_after_r2scan": {"lattice_angstrom": [[9.567, 5.524, 0.0], [-9.567, 5.524, 0.0], [0.0, 0.0, 46.845]], "sites_fractional": [["Ga", 0.0004, 0.5045, 0.5934], ["Ga", 0.1668, 0.8394, 0.5996], ["Ga", 0.9838, 0.9834, 0.598], ["Ga", 0.1669, 0.3283, 0.5983], ["Ga", 0.3289, 0.6609, 0.6], ["Ga", 0.3362, 0.1629, 0.6004], ["Ga", 0.4948, 0.5041, 0.6003], ["Ga", 0.6726, 0.832, 0.5919], ["Ga", 0.4958, 0.9961, 0.5998], ["Ga", 0.6679, 0.3405, 0.6032], ["Ga", 0.8384, 0.6889, 0.5988], ["Ga", 0.8229, 0.1614, 0.6019], ["N", 0.1684, 0.6703, 0.5852], ["N", 0.3342, 0.9984, 0.5843], ["N", 0.1589, 0.1563, 0.5866], ["N", 0.3267, 0.4968, 0.5843], ["N", 0.4993, 0.827, 0.5858], ["N", 0.5011, 0.339, 0.5869], ["N", 0.6641, 0.6617, 0.5837], ["N", 0.832, 0.0054, 0.5834], ["N", 0.6633, 0.17, 0.5867], ["N", 0.8344, 0.5111, 0.5873], ["N", 0.0048, 0.8349, 0.5823], ["N", 0.996, 0.3316, 0.5876], ["Ga", 0.1684, 0.6692, 0.5433], ["Ga", 0.3333, 0.0001, 0.5437], ["Ga", 0.1661, 0.1642, 0.5444], ["Ga", 0.3331, 0.5, 0.5435], ["Ga", 0.4984, 0.8328, 0.5435], ["Ga", 0.5003, 0.334, 0.545], ["Ga", 0.6658, 0.6639, 0.5424], ["Ga", 0.835, 0.0025, 0.5423], ["Ga", 0.6658, 0.1673, 0.545], ["Ga", 0.8311, 0.5011, 0.5441], ["Ga", 0.0012, 0.8336, 0.5423], ["Ga", 0.9993, 0.3313, 0.5439], ["N", 0.0, 0.5, 0.5298], ["N", 0.1667, 0.8333, 0.5298], ["N", 0.0, 0.0, 0.5298], ["N", 0.1667, 0.3333, 0.5298], ["N", 0.3333, 0.6667, 0.5298], ["N", 0.3333, 0.1667, 0.5298], ["N", 0.5, 0.5, 0.5298], ["N", 0.6667, 0.8333, 0.5298], ["N", 0.5, 0.0, 0.5298], ["N", 0.6667, 0.3333, 0.5298], ["N", 0.8333, 0.6667, 0.5298], ["N", 0.8333, 0.1667, 0.5298], ["Ga", 0.0, 0.5, 0.4881], ["Ga", 0.1667, 0.8333, 0.4881], ["Ga", 0.0, 0.0, 0.4881], ["Ga", 0.1667, 0.3333, 0.4881], ["Ga", 0.3333, 0.6667, 0.4881], ["Ga", 0.3333, 0.1667, 0.4881], ["Ga", 0.5, 0.5, 0.4881], ["Ga", 0.6667, 0.8333, 0.4881], ["Ga", 0.5, 0.0, 0.4881], ["Ga", 0.6667, 0.3333, 0.4881], ["Ga", 0.8333, 0.6667, 0.4881], ["Ga", 0.8333, 0.1667, 0.4881], ["N", 0.1667, 0.6667, 0.4744], ["N", 0.3333, 1.0, 0.4744], ["N", 0.1667, 0.1667, 0.4744], ["N", 0.3333, 0.5, 0.4744], ["N", 0.5, 0.8333, 0.4744], ["N", 0.5, 0.3333, 0.4744], ["N", 0.6667, 0.6667, 0.4744], ["N", 0.8333, 1.0, 0.4744], ["N", 0.6667, 0.1667, 0.4744], ["N", 0.8333, 0.5, 0.4744], ["N", 0.0, 0.8333, 0.4744], ["N", 1.0, 0.3333, 0.4744], ["Ga", 0.1667, 0.6667, 0.4326], ["Ga", 0.3333, 1.0, 0.4326], ["Ga", 0.1667, 0.1667, 0.4326], ["Ga", 0.3333, 0.5, 0.4326], ["Ga", 0.5, 0.8333, 0.4326], ["Ga", 0.5, 0.3333, 0.4326], ["Ga", 0.6667, 0.6667, 0.4326], ["Ga", 0.8333, 1.0, 0.4326], ["Ga", 0.6667, 0.1667, 0.4326], ["Ga", 0.8333, 0.5, 0.4326], ["Ga", 0.0, 0.8333, 0.4326], ["Ga", 1.0, 0.3333, 0.4326], ["N", 0.0, 0.5, 0.419], ["N", 0.1667, 0.8333, 0.419], ["N", 0.0, 0.0, 0.419], ["N", 0.1667, 0.3333, 0.419], ["N", 0.3333, 0.6667, 0.419], ["N", 0.3333, 0.1667, 0.419], ["N", 0.5, 0.5, 0.419], ["N", 0.6667, 0.8333, 0.419], ["N", 0.5, 0.0, 0.419], ["N", 0.6667, 0.3333, 0.419], ["N", 0.8333, 0.6667, 0.419], ["N", 0.8333, 0.1667, 0.419], ["Ga", 0.0, 0.5, 0.3772], ["Ga", 0.1667, 0.8333, 0.3772], ["Ga", 0.0, 0.0, 0.3772], ["Ga", 0.1667, 0.3333, 0.3772], ["Ga", 0.3333, 0.6667, 0.3772], ["Ga", 0.3333, 0.1667, 0.3772], ["Ga", 0.5, 0.5, 0.3772], ["Ga", 0.6667, 0.8333, 0.3772], ["Ga", 0.5, 0.0, 0.3772], ["Ga", 0.6667, 0.3333, 0.3772], ["Ga", 0.8333, 0.6667, 0.3772], ["Ga", 0.8333, 0.1667, 0.3772], ["N", 0.1667, 0.6667, 0.3635], ["N", 0.3333, 1.0, 0.3635], ["N", 0.1667, 0.1667, 0.3635], ["N", 0.3333, 0.5, 0.3635], ["N", 0.5, 0.8333, 0.3635], ["N", 0.5, 0.3333, 0.3635], ["N", 0.6667, 0.6667, 0.3635], ["N", 0.8333, 1.0, 0.3635], ["N", 0.6667, 0.1667, 0.3635], ["N", 0.8333, 0.5, 0.3635], ["N", 0.0, 0.8333, 0.3635], ["N", 1.0, 0.3333, 0.3635], ["H", 0.3333, 1.0, 0.3417], ["H", 0.1667, 0.1667, 0.3417], ["H", 0.3333, 0.5, 0.3417], ["H", 0.5, 0.8333, 0.3417], ["H", 0.6667, 0.6667, 0.3417], ["H", 0.6667, 0.1667, 0.3417], ["H", 0.8333, 0.5, 0.3417], ["H", 0.0, 0.8333, 0.3417], ["H", 1.0, 0.3333, 0.3417], ["Ga", 0.0033, 0.5022, 0.0015], ["Ga", 0.1685, 0.8335, 0.0003], ["Ga", 0.0045, 0.0035, 0.9959], ["Ga", 0.1699, 0.3303, 0.9995], ["Ga", 0.3295, 0.6676, 0.0001], ["Ga", 0.3291, 0.1581, 0.0006], ["Ga", 0.4986, 0.4987, 0.0079], ["Ga", 0.6598, 0.8258, 0.9988], ["Ga", 0.5021, 0.9922, 0.9982], ["Ga", 0.6726, 0.3372, 0.9991], ["Ga", 0.8442, 0.6714, 0.9997], ["Ga", 0.838, 0.1757, 0.0002], ["N", 0.1666, 0.6684, 0.0155], ["N", 0.338, 0.9963, 0.0138], ["N", 0.1666, 0.1642, 0.0143], ["N", 0.3328, 0.5006, 0.0141], ["N", 0.4999, 0.8285, 0.0144], ["N", 0.5006, 0.3307, 0.0128], ["N", 0.6707, 0.6652, 0.0133], ["N", 0.8306, 0.9989, 0.0107], ["N", 0.666, 0.1676, 0.0129], ["N", 0.8339, 0.5016, 0.0143], ["N", 0.004, 0.8392, 0.0136], ["N", 0.0075, 0.336, 0.0143], ["Ga", 0.1665, 0.6674, 0.0559], ["Ga", 0.3341, 0.9984, 0.055], ["Ga", 0.1656, 0.1655, 0.0551], ["Ga", 0.3306, 0.5001, 0.0561], ["Ga", 0.5, 0.8332, 0.0553], ["Ga", 0.5002, 0.3306, 0.0558], ["Ga", 0.6696, 0.669, 0.0559], ["Ga", 0.8337, 1.0, 0.0538], ["Ga", 0.666, 0.166, 0.0547], ["Ga", 0.8335, 0.5004, 0.0554], ["Ga", 0.0014, 0.8353, 0.0549], ["Ga", 0.0012, 0.3337, 0.0555], ["N", 0.0, 0.5, 0.0691], ["N", 0.1667, 0.8333, 0.0691], ["N", 0.0, 0.0, 0.0691], ["N", 0.1667, 0.3333, 0.0691], ["N", 0.3333, 0.6667, 0.0691], ["N", 0.3333, 0.1667, 0.0691], ["N", 0.5, 0.5, 0.0691], ["N", 0.6667, 0.8333, 0.0691], ["N", 0.5, 0.0, 0.0691], ["N", 0.6667, 0.3333, 0.0691], ["N", 0.8333, 0.6667, 0.0691], ["N", 0.8333, 0.1667, 0.0691], ["Ga", 0.0, 0.5, 0.1109], ["Ga", 0.1667, 0.8333, 0.1109], ["Ga", 0.0, 0.0, 0.1109], ["Ga", 0.1667, 0.3333, 0.1109], ["Ga", 0.3333, 0.6667, 0.1109], ["Ga", 0.3333, 0.1667, 0.1109], ["Ga", 0.5, 0.5, 0.1109], ["Ga", 0.6667, 0.8333, 0.1109], ["Ga", 0.5, 0.0, 0.1109], ["Ga", 0.6667, 0.3333, 0.1109], ["Ga", 0.8333, 0.6667, 0.1109], ["Ga", 0.8333, 0.1667, 0.1109], ["N", 0.1667, 0.6667, 0.1245], ["N", 0.3333, 1.0, 0.1245], ["N", 0.1667, 0.1667, 0.1245], ["N", 0.3333, 0.5, 0.1245], ["N", 0.5, 0.8333, 0.1245], ["N", 0.5, 0.3333, 0.1245], ["N", 0.6667, 0.6667, 0.1245], ["N", 0.8333, 1.0, 0.1245], ["N", 0.6667, 0.1667, 0.1245], ["N", 0.8333, 0.5, 0.1245], ["N", 0.0, 0.8333, 0.1245], ["N", 1.0, 0.3333, 0.1245], ["Ga", 0.1667, 0.6667, 0.1663], ["Ga", 0.3333, 1.0, 0.1663], ["Ga", 0.1667, 0.1667, 0.1663], ["Ga", 0.3333, 0.5, 0.1663], ["Ga", 0.5, 0.8333, 0.1663], ["Ga", 0.5, 0.3333, 0.1663], ["Ga", 0.6667, 0.6667, 0.1663], ["Ga", 0.8333, 1.0, 0.1663], ["Ga", 0.6667, 0.1667, 0.1663], ["Ga", 0.8333, 0.5, 0.1663], ["Ga", 0.0, 0.8333, 0.1663], ["Ga", 1.0, 0.3333, 0.1663], ["N", 0.0, 0.5, 0.18], ["N", 0.1667, 0.8333, 0.18], ["N", 0.0, 0.0, 0.18], ["N", 0.1667, 0.3333, 0.18], ["N", 0.3333, 0.6667, 0.18], ["N", 0.3333, 0.1667, 0.18], ["N", 0.5, 0.5, 0.18], ["N", 0.6667, 0.8333, 0.18], ["N", 0.5, 0.0, 0.18], ["N", 0.6667, 0.3333, 0.18], ["N", 0.8333, 0.6667, 0.18], ["N", 0.8333, 0.1667, 0.18], ["Ga", 0.0, 0.5, 0.2218], ["Ga", 0.1667, 0.8333, 0.2218], ["Ga", 0.0, 0.0, 0.2218], ["Ga", 0.1667, 0.3333, 0.2218], ["Ga", 0.3333, 0.6667, 0.2218], ["Ga", 0.3333, 0.1667, 0.2218], ["Ga", 0.5, 0.5, 0.2218], ["Ga", 0.6667, 0.8333, 0.2218], ["Ga", 0.5, 0.0, 0.2218], ["Ga", 0.6667, 0.3333, 0.2218], ["Ga", 0.8333, 0.6667, 0.2218], ["Ga", 0.8333, 0.1667, 0.2218], ["N", 0.1667, 0.6667, 0.2354], ["N", 0.3333, 1.0, 0.2354], ["N", 0.1667, 0.1667, 0.2354], ["N", 0.3333, 0.5, 0.2354], ["N", 0.5, 0.8333, 0.2354], ["N", 0.5, 0.3333, 0.2354], ["N", 0.6667, 0.6667, 0.2354], ["N", 0.8333, 1.0, 0.2354], ["N", 0.6667, 0.1667, 0.2354], ["N", 0.8333, 0.5, 0.2354], ["N", 0.0, 0.8333, 0.2354], ["N", 1.0, 0.3333, 0.2354], ["H", 0.3333, 1.0, 0.2572], ["H", 0.1667, 0.1667, 0.2572], ["H", 0.3333, 0.5, 0.2572], ["H", 0.5, 0.8333, 0.2572], ["H", 0.6667, 0.6667, 0.2572], ["H", 0.6667, 0.1667, 0.2572], ["H", 0.8333, 0.5, 0.2572], ["H", 0.0, 0.8333, 0.2572], ["H", 1.0, 0.3333, 0.2572], ["La", 0.5572, 0.1503, 0.6692], ["O", 0.8738, 0.0888, 0.89], ["O", 0.5178, 0.9688, 0.9598], ["N", 0.011, 0.8523, 0.8503], ["N", 0.3064, 0.8601, 0.7422], ["N", 0.8383, 0.8006, 0.91], ["N", 0.8473, 0.3666, 0.7833], ["Ta", 0.2992, 0.6985, 0.8209], ["Ta", 0.5595, 0.5716, 0.712], ["La", 0.8135, 0.504, 0.688], ["La", 0.0495, 0.0836, 0.87], ["N", 0.1138, 0.1209, 0.6844], ["O", 0.0604, 0.8972, 0.7285], ["O", 0.2087, 0.3017, 0.7776], ["N", 0.3542, 0.1538, 0.6394], ["N", 0.4604, 0.3448, 0.8048], ["O", 0.2006, 0.3259, 0.6372], ["O", 0.1785, 0.2746, 0.9023], ["O", 0.4013, 0.8337, 0.8494], ["La", 0.5547, 0.892, 0.7347], ["Ta", 0.9285, 0.4927, 0.8728], ["O", 0.7334, 0.2033, 0.915], ["O", 0.4548, 0.0659, 0.8856], ["N", 0.4553, 0.669, 0.6902], ["La", 0.8696, 0.8475, 0.7589], ["O", 0.035, 0.7014, 0.6868], ["O", 0.4794, 0.9544, 0.6374], ["La", 0.6409, 0.8541, 0.6604], ["O", 0.0663, 0.7361, 0.9111], ["N", 0.997, 0.5116, 0.9621], ["O", 0.4761, 0.6107, 0.9138], ["O", 0.8939, 0.489, 0.732], ["O", 0.6151, 0.4411, 0.7182], ["O", 0.8524, 0.8403, 0.6261], ["O", 0.6366, 0.7066, 0.7417], ["O", 0.1652, 0.239, 0.8322], ["O", 0.6618, 0.7082, 0.8081], ["Ta", 0.9952, 0.8504, 0.9332], ["Ta", 0.8091, 0.2902, 0.7443], ["La", 0.1912, 0.2946, 0.729], ["O", 0.6344, 0.0505, 0.8173], ["O", 0.4269, 0.3199, 0.9252], ["Ta", 0.2563, 0.9913, 0.7318], ["O", 0.8756, 0.3266, 0.856], ["La", 0.0809, 0.638, 0.7618], ["O", 0.5339, 0.9474, 0.6902], ["O", 0.1609, 0.0206, 0.9109], ["O", 0.1488, 0.8123, 0.9608], ["O", 0.7557, 0.9636, 0.7753], ["La", 0.0083, 0.298, 0.7985], ["Ta", 0.4692, 0.7579, 0.9333], ["O", 0.2738, 0.0472, 0.8229], ["Ta", 0.8518, 0.3692, 0.9364], ["La", 0.498, 0.1359, 0.9305], ["O", 0.8026, 0.1148, 0.6395], ["La", 0.7343, 0.4753, 0.8031], ["O", 0.3181, 0.1267, 0.9626], ["O", 0.7035, 0.361, 0.6413], ["N", 0.4585, 0.7858, 0.7936], ["O", 0.8557, 0.6961, 0.9606], ["La", 0.9294, 0.2012, 0.682], ["O", 0.0236, 0.465, 0.9096], ["N", 0.0162, 0.0145, 0.9557], ["La", 0.2432, 0.8774, 0.8745], ["O", 0.7679, 0.2657, 0.6986], ["Ta", 0.145, 0.657, 0.9397], ["O", 0.1822, 0.5364, 0.7918], ["Ta", 0.2336, 0.207, 0.9351], ["O", 0.7223, 0.6725, 0.6858], ["N", 0.3067, 0.6704, 0.9608], ["O", 0.8565, 0.2244, 0.9621], ["O", 0.1316, 0.8345, 0.6371], ["O", 0.6241, 0.1206, 0.7509], ["La", 0.6646, 0.0699, 0.8686], ["O", 0.3123, 0.1196, 0.7628], ["O", 0.2971, 0.715, 0.9085], ["O", 0.0525, 0.0029, 0.7915], ["O", 0.2773, 0.6341, 0.6386], ["O", 0.7977, 0.4738, 0.9076], ["Ta", 0.653, 0.8855, 0.8081], ["N", 0.9273, 0.7075, 0.7882], ["La", 0.7733, 0.7353, 0.8592], ["Ta", 0.334, 0.5312, 0.665], ["O", 0.3399, 0.5581, 0.8384], ["O", 0.1666, 0.432, 0.6872], ["O", 0.8118, 0.5405, 0.8506], ["O", 0.6203, 0.7761, 0.9598], ["O", 0.4869, 0.5718, 0.6355], ["La", 0.2651, 0.8045, 0.6713], ["O", 0.112, 0.6006, 0.8574], ["O", 0.5829, 0.9057, 0.909], ["O", 0.3328, 0.0492, 0.695], ["O", 0.7522, 0.9237, 0.8442], ["N", 0.9572, 0.251, 0.7424], ["La", 0.26, 0.502, 0.8834], ["O", 0.3917, 0.4898, 0.7377], ["N", 0.2044, 0.7944, 0.8059], ["O", 0.6898, 0.3603, 0.959], ["La", 0.9742, 0.8719, 0.6759], ["Ta", 0.0703, 0.8608, 0.8118], ["La", 0.8038, 0.0215, 0.9339], ["O", 0.2094, 0.3203, 0.9619], ["La", 0.6586, 0.5616, 0.9314], ["O", 0.3958, 0.3942, 0.6834], ["Ta", 0.2692, 0.2318, 0.6615], ["La", 0.4395, 0.0198, 0.7926], ["O", 0.8113, 0.9625, 0.6918], ["Ta", 0.2719, 0.2042, 0.8036], ["La", 0.4297, 0.538, 0.7866]]}, "definitions": "The barrier for holes is the channel's valence edge less the insulator's, and that for electrons is the insulator's conduction edge less the channel's. By our own rule, the glass's valence edge passes over one filled level for every 20 anions, which in oxides usually puts it 0.2 to 0.7 eV under the highest, and with nitrogen can put it further. Its conduction edge passes over up to as many empty levels that are spread over fewer than ten atoms.", "run_times": ["r²SCAN and HSE06 on the channel's crystal (4 atoms): 11 s on 16 vCPUs (Intel Xeon).", "melt, quench and vibrations of the glass with PET-MAD, 6 runs (95 atoms): 1,304 to 1,550 s each on 4 vCPUs (AMD EPYC, Intel Xeon).", "r²SCAN relaxation of the glass in the DFT code, 6 runs (95 atoms): 236 to 1,063 s each on 16 vCPUs (Intel Xeon).", "levels of the glass in the DFT code, once with HSE06 and twice with dielectric-dependent PBE0, 6 runs (95 atoms): 405 to 642 s each on 16 vCPUs (Intel Xeon).", "melt and quench of the insulator on the channel with PET-MAD, 10 runs (277 atoms): 941 to 5,891 s each on 16 vCPUs (AMD EPYC, Intel Xeon).", "r²SCAN relaxation of the stack in the DFT code, 10 runs (367 atoms): 528 to 1,351 s each on 16 vCPUs (Intel Xeon)."]}